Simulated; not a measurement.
{"formula": "Ca4Mg3FeSi8O24", "space_group": "P1", "property": "effective masses", "method": {"name": "r²SCAN+U without spin–orbit coupling or phonons, as the bare bands' conductivity masses, averaged over each edge's carriers at 300 K", "program": "The DFT code and BoltzTraP2 26.3.1"}, "notes": ["A carrier's mass is the harmonic mean over directions.", "The distance to the next band is the least at one k-point, among the states within 0.1 eV of the edge.", "A density-of-states mass is that of one band with both spins which would hold as many carriers.", "The moments are held in their order, which a real crystal may have lost at 300 K. Another order, even of nearly the same energy, can halve or double a heavy mass.", "Values are capped at 50 mₑ. A heavier mass is only rough, and the interpolation's noise can make it far too light.", "The calculated cell is nearly 2 copies of a smaller one. That folds the bands, so the next band can be the same one, brought from another wavevector.", "These masses can depend strongly on the U, and with the same U two codes differed by a quarter in one of our tests. Real carriers in such a crystal may hop as small polarons, which are left out.", "The remaining notes are on the crystal's structure and ground state.", "In our tests on oxides, the gap in r²SCAN with a U missed measured ones by 0.5 eV on average, and was about as often too wide as too narrow.", "r²SCAN+U can choose the wrong magnetic order, or give one to a crystal that really has none."], "caution": "Some of these results are doubtful; see the notes after them.", "structure": {"cell": {"a": 5.262, "b": 6.609, "c": 13.271, "alpha": 90.67, "beta": 101.31, "gamma": 101.54}, "sites": [["Ca", "1a", 0, 0, 0], ["Ca", "1a", 0.1991, 0.3969, 0.7018], ["Ca", "1a", 0.4931, 0.9942, 0.5006], ["Ca", "1a", 0.7003, 0.3942, 0.1991], ["Mg", "1a", 0.3057, 0.6054, 0.3041], ["Mg", "1a", 0.3957, 0.7893, 0.8969], ["Mg", "1a", 0.8039, 0.6058, 0.8061], ["Fe", "1a", 0.8954, 0.7893, 0.3967], ["Si", "1a", 0.0589, 0.5053, 0.0408], ["Si", "1a", 0.1409, 0.8908, 0.6637], ["Si", "1a", 0.2375, 0.0771, 0.2523], ["Si", "1a", 0.4658, 0.3181, 0.9474], ["Si", "1a", 0.5558, 0.5023, 0.5421], ["Si", "1a", 0.6418, 0.8888, 0.1587], ["Si", "1a", 0.7332, 0.0778, 0.7551], ["Si", "1a", 0.9647, 0.3175, 0.4483], ["O", "1a", 0.0595, 0.6703, 0.9532], ["O", "1a", 0.0836, 0.585, 0.1565], ["O", "1a", 0.1179, 0.8053, 0.5492], ["O", "1a", 0.1407, 0.7263, 0.7515], ["O", "1a", 0.2405, 0.9024, 0.3348], ["O", "1a", 0.2668, 0.3268, 0.5185], ["O", "1a", 0.288, 0.3658, 0.0347], ["O", "1a", 0.3357, 0.0861, 0.9069], ["O", "1a", 0.3648, 0.3095, 0.293], ["O", "1a", 0.4153, 0.031, 0.1649], ["O", "1a", 0.4285, 0.0674, 0.6865], ["O", "1a", 0.4715, 0.4941, 0.8652], ["O", "1a", 0.5476, 0.6654, 0.4538], ["O", "1a", 0.5857, 0.5822, 0.658], ["O", "1a", 0.6164, 0.8106, 0.0429], ["O", "1a", 0.6354, 0.72, 0.2443], ["O", "1a", 0.7277, 0.9008, 0.8368], ["O", "1a", 0.7703, 0.3295, 0.0168], ["O", "1a", 0.7841, 0.3634, 0.5342], ["O", "1a", 0.8353, 0.0849, 0.4076], ["O", "1a", 0.8652, 0.3095, 0.7959], ["O", "1a", 0.9105, 0.0299, 0.6677], ["O", "1a", 0.9316, 0.0628, 0.184], ["O", "1a", 0.9707, 0.4906, 0.3643]], "relaxed_in": "r²SCAN+U (U = 2.5 eV on Fe)", "starting_structure": "a calculated one from the Materials Project"}, "values": {"electron_mass_mₑ": 14, "electron_masses_by_direction_mₑ": {"at 8° from a": 8.0, "at 8° from the normal to the ac plane": 14, "normal to the ab plane": "over 50"}, "electron_density_of_states_mass_mₑ": 6.0, "effective_density_of_conduction_states_at_300_K_per_cm3": 3.7e+20, "distance_to_the_next_conduction_band_of_its_spin_eV": 0.02, "distance_to_the_conduction_bottom_of_the_other_spin_eV": 0.0, "hole_mass_mₑ": "over 50", "hole_masses_by_direction_mₑ": {"along a": 48, "at 3° from the normal to the ac plane": "over 50", "normal to the ab plane": "over 50"}, "hole_density_of_states_mass_mₑ": 14, "effective_density_of_valence_states_at_300_K_per_cm3": 1.2e+21, "distance_to_the_next_valence_band_of_its_spin_eV": 2.39, "distance_to_the_valence_top_of_the_other_spin_eV": 1.33}, "ground_state": {"method": "r²SCAN+U", "program": "dft", "energy_above_hull_meV_per_atom": 0, "magnetic_order": "ferromagnetic", "kind_of_order_is_decided_in_this_method": false}, "notes_on_the_results": {"notes": ["Electrons: 7.96 mₑ at 8° from a, 13.9 at 8° from the normal to the ac plane and 51 normal to the ab plane, with a harmonic mean of 13.8. Their density-of-states mass, that of one band with both spins which would hold as many carriers as all their valleys do, is 5.99 mₑ. At the edge's own wavevector, the next band of its spin lies 0.15 eV higher. Among the states within 0.1 eV of the edge, that vertical distance falls to about 0.02 eV. The other spin's edge lies at about the same level.", "Holes: 48.5 mₑ along a, 3400 at 3° from the normal to the ac plane and 66000 normal to the ab plane, with a harmonic mean of 140. Their density-of-states mass, that of one band with both spins which would hold as many carriers as all their valleys do, is 13.5 mₑ. At the edge's own wavevector, the next band of its spin lies 2.50 eV lower. Among the states within 0.1 eV of the edge, that vertical distance falls to about 2.39 eV. The other spin's edge lies about 1.33 eV lower.", "The remaining notes are on the crystal's structure and ground state.", "The magnetic order is undecided, since the lowest states are too close to rank with confidence."], "on_the_method": {"known_error": "We have no test on magnets or on bands as narrow as its electrons' and holes', whose masses depend strongly on the functional and the U, and whose real carriers often hop as small polarons."}}, "run_times": {"this_property": ["r²SCAN+U single point with band energies, 6 runs (40 atoms, 96 k-points, spin-polarised): from 84 s (bands at 1 k-point) to 5.4 min (bands at 320 k-points) on 16 vCPUs (AMD EPYC), summing to 23 min.", "BoltzTraP2, band interpolation and Boltzmann transport (40 atoms, 5 bands, 389 irreducible k-points): 5 s on 4 vCPUs (Intel Xeon).", "Together these used 6.2 vCPU-hours."]}}